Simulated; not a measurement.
{"formula": "VFe2Ir", "space_group": "P4/mmm", "property": "plasma frequency and Fermi velocity", "method": {"name": "r²SCAN", "program": "The DFT code and BoltzTraP2 26.3.1", "known_error": "In our tests on 28 metals, its plasma frequencies missed the measured ones by 13% in the median and were mostly too high, most of all in the magnets Fe and FeSn, at 1.7 and 2.6 times the measured."}, "notes": ["BoltzTraP2 interpolated the bands from 360 irreducible k-points. The sums over the Fermi surface are at 300 K, without spin–orbit coupling. The plasma frequency is Drude's, unscreened. All electrons are taken to have one mean free path λ, which isn't calculated. Correlations that make electrons heavier are left out.", "These are the figures of the magnetic order that is given, and can change much with that order.", "The remaining notes are on the crystal's structure and ground state.", "r²SCAN puts the magnetic metals Cr, Fe and Co too low in energy beside many of their compounds, so one that has been made can seem unstable, most of all where that element is among its competing phases.", "r²SCAN can give a metal moments that are too large, or that the real one lacks, and can choose the wrong order."], "structure": {"cell": {"a": 3.707, "c": 3.738}, "sites": [["V", "1a", 0, 0, 0], ["Fe", "2e", 0, 0.5, 0.5], ["Ir", "1c", 0.5, 0.5, 0]], "relaxed_in": "r²SCAN", "starting_structure": "a calculated one from the Alexandria database"}, "values": {"plasma_frequency_eV": 4.85, "rms_fermi_velocity_1e5_m_per_s": 4.2, "resistivity_times_mean_free_path_1e-16_ohm_m2": 9.59, "lowest_plasma_frequency_eV": 4.78, "highest_plasma_frequency_eV": 5.0, "resistivity_times_mean_free_path_along_best_axis_1e-16_ohm_m2": 9.42, "resistivity_times_mean_free_path_along_worst_axis_1e-16_ohm_m2": 9.95, "spin_polarisation_of_current_percent": -48}, "ground_state": {"method": "r²SCAN", "program": "dft", "energy_above_hull_meV_per_atom": 76, "magnetic_order": "ferrimagnetic"}, "notes_on_the_results": {"notes": ["The plasma frequency is 4.78 eV in the ab plane and 5.00 along c, with a root mean square of 4.85.", "The resistivity times λ is 9.42 × 10⁻¹⁶ Ω m² in the ab plane and 9.95 along c, with a harmonic mean of 9.59.", "The mean plasma frequency is 2.47 eV for the majority spin and 4.18 eV for the minority spin, which add in squares. In these sums the two spins have 0.09 and 0.57 states per eV and atom, with root-mean-square velocities of 5.70 and 3.90 × 10⁵ m/s. With one relaxation time, the current's spin polarisation is 48%, in favour of the minority spin."]}, "run_times": {"this_property": ["r²SCAN single point with band energies (4 atoms, 3,888 k-points, bands at 144 k-points, spin-polarised): 27 s on 4 vCPUs (AMD EPYC).", "r²SCAN single point with band energies, 2 runs (4 atoms, 3,888 k-points, spin-polarised): 12 s (bands at 360 k-points) and 13 s (bands at 320 k-points) on 16 vCPUs (AMD EPYC).", "BoltzTraP2, band interpolation and Boltzmann transport, 2 runs (4 atoms, 11 bands): 10 s (144 irreducible k-points) and 11 s (360 irreducible k-points) on 4 vCPUs (AMD EPYC).", "Together these used 9.9 vCPU-minutes."]}}